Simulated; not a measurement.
{"formula": "Rb3Bi", "space_group": "P6_3/mmc", "property": "phonon spectrum", "method": {"name": "harmonic phonons by finite displacements in r²SCAN+rVV10", "program": "Our DFT code for the forces and phonopy 4.13 for the interpolation, with our own scripts for the force constants and sums", "known_error": "In our tests of r²SCAN, 11 of 136 crystals with a measured structure had an imaginary mode, and in 7 crystals whose lowest mode was at 20i to 73i cm⁻¹, VASP's lay within 9 cm⁻¹ of it."}, "notes": ["The band gap in r²SCAN+rVV10 is too small for Born charges, so the LO–TO splitting is left out near Γ, and the top of each band of modes may be too low. So may the highest frequency, and any gap between the bands may be too wide or not be real.", "The zone's boundary is listed only where a wave doubles the cell.", "A negative frequency is an imaginary one.", "The vibrations are calculated without spin–orbit coupling, which can shift them with such heavy atoms.", "The remaining notes are on the crystal's structure and ground state.", "Without spin–orbit coupling, the gap in r²SCAN+rVV10 of a compound of Pb, Bi or Po can be far wider than the real one, as it is in PbTe and Bi₂Te₃.", "With spin–orbit coupling a gap in r²SCAN+rVV10 is usually too narrow, so it needn't be nearer the real one than the gap without."], "caution": "Some of these results are doubtful; see the notes after them.", "values": {"has_imaginary_modes": null, "highest_frequency_cm-1": 92, "optical_frequencies_at_gamma_cm-1": [25, 25, 28, 32, 38, 38, 52, 52, 53, 55, 55, 60, 60, 65, 69, 83, 85, 87, 87, 87, 87], "frequencies_at_zone_boundary_cm-1": {"M": [9, 14, 26, 30, 32, 32, 34, 37, 43, 48, 52, 57, 58, 59, 61, 62, 68, 70, 71, 80, 87, 88, 90, 91], "A": [14, 14, 14, 14, 29, 29, 44, 44, 45, 45, 45, 45, 58, 58, 58, 58, 65, 65, 87, 87, 87, 87, 88, 88], "L": [15, 15, 30, 30, 35, 35, 37, 37, 42, 42, 52, 52, 58, 58, 60, 60, 65, 65, 77, 77, 89, 89, 92, 92]}, "dispersion_cm-1": {"(ζ, 0, 0)": {"ζ = 0": [0, 0, 0, 25, 25, 28, 33, 38, 38, 52, 52, 53, 55, 55, 60, 60, 65, 69, 83, 85, 87, 87, 87, 87], "ζ = 1/8*": [7, 9, 18, 25, 26, 27, 30, 37, 40, 50, 52, 53, 55, 56, 60, 60, 65, 69, 82, 83, 87, 88, 88, 88], "ζ = 1/4*": [13, 18, 18, 24, 27, 34, 35, 40, 40, 47, 50, 51, 57, 59, 60, 61, 66, 70, 78, 82, 88, 88, 89, 90], "ζ = 3/8*": [10, 17, 23, 26, 30, 32, 37, 41, 44, 47, 49, 52, 58, 59, 61, 62, 67, 71, 73, 81, 88, 88, 90, 91], "ζ = 1/2": [9, 14, 26, 30, 32, 32, 34, 37, 43, 48, 52, 57, 58, 59, 61, 62, 68, 70, 71, 80, 87, 88, 90, 91]}, "(ζ, ζ, 0)": {"ζ = 0": [0, 0, 0, 25, 25, 28, 33, 38, 38, 52, 52, 53, 55, 55, 60, 60, 65, 69, 83, 85, 87, 87, 87, 87], "ζ = 1/6*": [16, 18, 18, 21, 30, 37, 38, 39, 40, 47, 49, 51, 54, 58, 62, 62, 67, 70, 78, 80, 88, 89, 90, 90], "ζ = 1/4*": [-5, 18, 22, 30, 32, 38, 39, 40, 41, 49, 49, 51, 52, 56, 65, 66, 69, 69, 74, 78, 86, 88, 91, 91], "ζ = 1/3": [-13, 21, 27, 27, 36, 36, 39, 41, 48, 48, 49, 49, 54, 55, 66, 69, 69, 69, 75, 75, 85, 85, 92, 92], "ζ = 1/2": [9, 14, 26, 30, 32, 32, 34, 37, 43, 48, 52, 57, 58, 59, 61, 62, 68, 70, 71, 80, 87, 88, 90, 91]}, "(0, 0, ζ)": {"ζ = 0": [0, 0, 0, 25, 25, 28, 33, 38, 38, 52, 52, 53, 55, 55, 60, 60, 65, 69, 83, 85, 87, 87, 87, 87], "ζ = 1/8*": [4, 4, 9, 24, 24, 29, 32, 39, 39, 51, 51, 54, 55, 55, 60, 60, 64, 69, 83, 86, 87, 87, 87, 87], "ζ = 1/4*": [7, 7, 18, 21, 21, 32, 33, 40, 40, 49, 49, 54, 56, 56, 60, 60, 61, 68, 85, 87, 87, 87, 87, 88], "ζ = 3/8*": [11, 11, 18, 18, 24, 31, 38, 43, 43, 47, 47, 50, 58, 58, 59, 59, 62, 67, 87, 87, 87, 87, 87, 89], "ζ = 1/2": [14, 14, 14, 14, 29, 29, 44, 44, 45, 45, 45, 45, 58, 58, 58, 58, 65, 65, 87, 87, 87, 87, 88, 88]}}, "density_of_states": {"bin_width_cm-1": 5, "percent_of_modes": [0, 1, 2, 5, 4, 5, 6, 9, 6, 7, 6, 8, 7, 7, 1, 5, 3, 11, 6], "percent_imaginary": 0.4}, "mean_frequency_cm-1": null, "zero_point_energy_meV_per_atom": null, "vibrational_entropy_J_per_K_mol_atoms": null, "isochoric_heat_capacity_J_per_K_mol_atoms": null}, "structure": {"cell": {"a": 6.407, "c": 11.307}, "sites": [["Rb", "2b", 0, 0, 0.25], ["Rb", "4f", "1/3", "2/3", 0.5833], ["Bi", "2c", "1/3", "2/3", 0.25]], "relaxed_in": "r²SCAN+rVV10", "starting_structure": "a calculated one from the Materials Project"}, "ground_state": {"method": "r²SCAN+rVV10", "program": "our DFT code", "energy_above_hull_meV_per_atom": 0, "magnetic_order": "none"}, "notes_on_the_results": {"notes": ["The force constants are from frozen waves at 4 distinct wavevectors, on a superlattice that is at least 12 Å across. The softest waves were calculated again with more k-points. One more wave was calculated, where the interpolation was imaginary.", "With so small a gap the electrons are smeared by 0.15 eV, as a metal's are, which can put some of them across it.", "It isn't settled whether any mode is imaginary. The lowest calculated mode is 13i cm⁻¹ at K. That mode's stiffness is within the calculation's noise of zero. It has 100% of its kinetic energy on Rb. Rb moves furthest.", "The sums over the modes don't count as values, since they need every mode to be real, which is in doubt. With every imaginary mode, which is 0.4% of all, taken as a real one of the same size, the sums over the zone give a mean frequency of 54 cm⁻¹, a zero-point energy of 10.0 meV per atom, and at 298 K an entropy of 61.7 and a heat capacity of 24.8 J/(K·mol of atoms).", "The dispersion's lines are in the reciprocal axes of the conventional cell, and run from Γ up to the wave that doubles the primitive cell. A point with * is interpolated, which is least sure for the lowest branches, and can make a real mode imaginary. Here the interpolation may well make the lowest modes too soft. Without the LO–TO splitting, its longitudinal modes may be too low at ζ = 0, and any interpolated point is less sure.", "The remaining notes are on the crystal's structure and ground state.", "Spin–orbit coupling takes the ground state's density of states at the Fermi level from 0.00 to 1.27 per eV per atom."]}, "run_times": {"this_property": ["Our DFT code, r²SCAN+rVV10 single point, 2 runs (8 atoms): 22 s (375 k-points) and 29 s (384 k-points) on 4 vCPUs (AMD EPYC).", "Our DFT code, r²SCAN+rVV10 single point, 31 runs: from 15 s (8 atoms, 864 k-points) to 3.0 min (16 atoms, 432 k-points) on 16 vCPUs (AMD EPYC), summing to 53 min.", "phonopy, phonon spectrum and thermal properties from given force constants (8 atoms): 2 s on 4 vCPUs (Intel Xeon).", "phonopy, phonon density of states from given force constants (8 atoms): 2 s on 4 vCPUs (Intel Xeon).", "phonopy, phonon dispersion from given force constants (8 atoms): 1 s on 4 vCPUs (Intel Xeon).", "Together these used 14 vCPU-hours."]}}